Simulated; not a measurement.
{"formula": "Cr2Rh9Ir", "space_group": "P4/mmm", "property": "magnetic ground state among collinear orders", "method": {"name": "r²SCAN", "program": "dft", "known_error": "On metals of V to Ni other than oxides and halides in our tests, it told rightly whether a magnet has a net moment or is an antiferromagnet in 82 of 96, made strong magnets' net moments 14% too large on average, and gave moments to 13 of 22 that have no magnetic order. Its competing phases and elements may have used any of our builds. Put on one zero, their energies agreed within 0.13 meV per atom in nine of ten, but about one magnetic run in fifty ended in another state."}, "notes": ["The moments are spins alone, and a site's is that within a sphere whose radius is about 0.4 of its atom's shortest bond.", "A label such as Rh2 counts that element's sites, in the structure's order.", "The values with spin–orbit coupling rest on a further run, with no atom moved and the spins started along c. All the others leave it out.", "r²SCAN puts the magnetic metals Cr, Fe and Co too low in energy beside many of their compounds, so one that has been made can seem unstable, most of all where that element is among its competing phases.", "Plain r²SCAN's moments in the antiferromagnetic metals that we tested were about right where the measured ones are large, but 1 to 2 μB too high where those are about 2 μB or less. Plain r²SCAN also gives moments, small or large, to many metals that have no magnetic order."], "caution": "Some of these results are doubtful; see the notes after them.", "structure": {"cell": {"a": 3.792, "c": 11.4}, "sites": [["Cr", "2g", 0, 0, 0.337], ["Rh", "1c", 0.5, 0.5, 0], ["Rh", "2e", 0, 0.5, 0.5], ["Rh", "2h", 0.5, 0.5, 0.3333], ["Rh", "4i", 0, 0.5, 0.1672], ["Ir", "1a", 0, 0, 0]], "relaxed_in": "r²SCAN", "starting_structure": "a calculated one from the Alexandria database"}, "values": {"magnetic_order": "antiferromagnetic", "kind_of_order_is_decided_in_this_method": true, "net_moment_μB_per_formula_unit": 0.0, "site_moments_μB": {"Cr": [2.72, -2.72], "Rh2": [0.36, -0.36], "Rh3": [0.34, -0.34], "Rh4": [0.26, -0.26]}, "with_spin_orbit": {"sizes_of_spin_moments_μB": {"Cr": 2.73, "Rh": {"from": 0.0, "to": 0.35}}}, "without_it_on_the_same_k_points": {"sizes_of_spin_moments_μB": {"Cr": 2.74, "Rh": {"from": 0.0, "to": 0.35}}}, "list_of_orders": [{"order": "the ground state's order (spins opposed in none of the Cr–Cr pairs at 3.72 Å, none at 3.79 Å and all at 7.70 Å)", "energy_meV_per_magnetic_atom": -29}, {"order": "spins opposed in all of the Cr–Cr pairs at 3.72 Å, all at 3.79 Å and all at 7.70 Å", "energy_meV_per_magnetic_atom": -6.1}, {"order": "parallel spins", "energy_meV_per_magnetic_atom": 0}, {"order": "spins opposed in all of the Cr–Cr pairs at 3.72 Å, all at 3.79 Å and none at 7.70 Å", "energy_meV_per_magnetic_atom": 15.8}]}, "ground_state": {"method": "r²SCAN", "program": "dft", "energy_above_hull_meV_per_atom": 11}, "notes_on_the_results": {"notes": ["By their coarse meshes of k-points, the list's energies can be several meV off.", "Spins are parallel out to 7.58 Å, and opposed in all of the Cr–Cr pairs at 7.68 Å and in none at 8.45 Å. The spins form (001) layers 3.7 to 7.7 Å apart, two up and two down.", "This is the lowest state found from 14 collinear starts. The list's distances and energies, per Cr, are from rougher runs with fewer k-points, on the structure relaxed from parallel spins. With the two compared states relaxed and with the full k-points, this state lies 16.4 meV per Cr below parallel spins. The list leaves out further states, from +85 up."]}}